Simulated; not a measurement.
{"formula": "SrAuScS3", "space_group": "Pnma", "property": "refractive index and optical absorption", "method": {"name": "r²SCAN by independent particles, moved to HSE06's gap, without excitons, local fields, phonons or spin–orbit coupling", "program": "dft", "known_error": "In our tests on 54 crystals with direct gaps over 1.2 eV, it missed the refractive index measured below the gap by 3% on average, while Abbe numbers were about a quarter too high, and absorption near the edge was often only half the measured."}, "notes": ["The remaining notes are on the crystal's structure and ground state.", "The ground state's two gaps alone don't show whether spin–orbit coupling has inverted the bands."], "caution": "Some of these results are doubtful; see the notes after them.", "structure": {"cell": {"a": 13.314, "b": 3.891, "c": 10.046}, "sites": [["Sr", "4c", 0.2349, 0.25, 0.0572], ["Au", "4c", 0.0207, 0.25, 0.9], ["Sc", "4c", 0.0097, 0.25, 0.3314], ["S", "4c", 0.0967, 0.25, 0.5589], ["S", "4c", 0.3694, 0.25, 0.7502], ["S", "4c", 0.3669, 0.25, 0.3544]], "relaxed_in": "r²SCAN", "starting_structure": "a calculated one from the Open Quantum Materials Database"}, "values": {"refractive_index_at_long_wavelengths": 2.72, "electronic_permittivity": 7.42, "refractive_index_at_589_nm": 2.96, "refractive_index_at_589_nm_by_polarisation": {"along a": 2.95, "along b": 2.96, "along c": 2.99}, "birefringence_at_long_wavelengths": 0.05, "birefringence_at_589_nm": 0.043, "abbe_number": null, "onset_of_direct_absorption_at_1_per_μm_eV": 0.88, "onset_above_band_gap_eV": 0.04, "onset_of_direct_absorption_at_10_per_μm_eV": 2.65, "direct_absorption_at_589_nm_per_μm": 7.3, "efficiency_of_an_ideal_solar_cell_0.5_μm_thick_by_direct_absorption_percent": 17.4}, "ground_state": {"method": "r²SCAN", "program": "dft", "energy_above_hull_meV_per_atom": 105, "magnetic_order": "none"}, "notes_on_the_results": {"notes": ["Every transition is moved up by 0.54 eV, which makes the least direct gap 0.83 eV, as in HSE06. That is also its band gap.", "The transition across r²SCAN's least direct gap, at Γ, is weak: its Kane energy 2|p|²/m is 0.12 eV, as a mean over polarisations (0.00 along a, 0.35 along b and 0.00 along c). The first transition at that point whose mean Kane energy is 1 eV or more lies 1.71 eV higher.", "Some polarisation reaches 1 per μm at 0.83 eV, but from 1.05 to 1.60 eV none does, and only at 1.76 eV do they all. By axis, it is first reached at 1.61 eV along a, 0.83 eV along b and 1.61 eV along c. In between, the strongest absorption falls back to 0.37 per μm, at 1.12 eV.", "Up to 8 eV, the mean ε₂, smoothed by 0.1 eV, has peaks of 7.9 at 4.2 eV and 7.8 at 5.4 eV.", "Light of 589 nm lies above the direct gap, so the index there is the real part of a complex one, which we haven't tested and which can change fast with the wavelength. The mean index rises by 0.0203 from 656 to 486 nm, for an Abbe number of 96.5, which doesn't count, since the crystal absorbs at or near those wavelengths.", "Sunlight (AM1.5G) offers 52.7 mA/cm² above the band gap of 0.83 eV, of which a film 500 nm thick on a mirror, with no reflection at its front, absorbs 35.0. With only the radiative loss of a perfect absorber with that gap, a film's efficiency would be 17.4%. That is as uncertain as the absorption near the edge.", "The shift exceeds the gap that it corrects, so the strength of the absorption near the edge is uncertain. If p, d or f levels of Au form a band edge, spin–orbit coupling mixes them, which can brighten a weak or forbidden transition, though not one that parity forbids, and can shrink the spread between polarisations.", "A weaker band lies below the main absorption, and the onset at 1 per μm may be either's.", "The onsets share the error of HSE06's gap. In our tests on 27 semiconductors to which it gave under 1 eV, HSE06 missed the measured gap by 0.2 eV on average.", "The remaining notes are on the crystal's structure and ground state.", "In r²SCAN, a gap as narrow as this crystal's is often half the real one, or less."]}, "run_times": {"this_property": ["HSE06 single point with band energies, 2 runs (24 atoms, 32 k-points): 57 s (bands at 2 k-points) and 57 s (bands at 4 k-points) on 32 vCPUs (Intel Xeon).", "r²SCAN single point with independent-particle optics (24 atoms, 72 k-points, 254 bands, k·p interpolation between the k-points): 72 s on 16 vCPUs (AMD EPYC).", "r²SCAN single point with independent-particle optics (24 atoms, 72 k-points, 1 k-point for the optics, 70 empty bands): 13 s on 16 vCPUs (AMD EPYC).", "Together these used 83 vCPU-minutes."]}}